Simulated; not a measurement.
{"formula": "LuRhIn5", "space_group": "P4/mmm", "property": "relaxed structure and formation energy", "method": {"name": "r²SCAN", "program": "dft", "known_error": "On alloys and other crystals with few anions or none in our tests, it missed measured formation enthalpies by 0.05 eV per atom and volumes by 1.5% on average. Its competing phases and elements may have used any of our builds. Put on one zero, their energies agreed within 0.13 meV per atom in nine of ten, but about one magnetic run in fifty ended in another state."}, "notes": ["A learned potential took the relaxation's first steps, and DFT finished it. No distortion of lower symmetry was looked for, except any that an order of spins or orbitals brings, so the crystal may be unstable against one.", "The hull is built from a list of measured and predicted phases of these elements, in the same method. Most of those were relaxed by a learned potential and then loosely by DFT, which in a few left the potential's cell as it was.", "In our tests the cohesive energies of 22 transition metals missed by 0.4 eV per atom on average, and a compound carries its elements' errors in proportion.", "The states at the Fermi level are averaged over about 0.1 eV.", "A label such as In1 counts that element's sites, in the structure's order.", "The formation energy is relative to hcp Lu (ferromagnetic in r²SCAN, unlike the real metal; the moments lower that metal by about 25 meV per Lu atom), fcc Rh and tetragonal In.", "Our list of phases has no other structure of this formula, so none was compared."], "structure": {"cell": {"a": 4.605, "c": 7.369}, "sites": [["Lu", "1a", 0, 0, 0], ["Rh", "1b", 0, 0, 0.5], ["In", "1c", 0.5, 0.5, 0], ["In", "4i", 0, 0.5, 0.2986]], "relaxed_in": "r²SCAN", "before_relaxation": {"source": "a calculated one from the Open Quantum Materials Database", "space_group": "P4/mmm", "cell": {"a": 4.653, "c": 7.387}, "sites": [["Lu", "1a", 0, 0, 0], ["Rh", "1b", 0, 0, 0.5], ["In", "1c", 0.5, 0.5, 0], ["In", "4i", 0, 0.5, 0.2975]]}}, "values": {"formation_energy_eV_per_atom": -0.474, "energy_above_hull_meV_per_atom": 0, "cohesive_energy_eV_per_atom": 3.58, "band_gap_eV": 0.0, "states_at_fermi_level_per_eV_per_atom": 0.31, "unenhanced_sommerfeld_coefficient_mJ_per_K2_per_mol_of_atoms": 0.72, "density_g_per_cm3": 9.05, "volume_Å3_per_atom": 22.32, "magnetic_order": "none", "dimensions_of_bonding": 3, "is_polar": false, "nearest_neighbours_Å": {"Rh–In": 2.74, "In–In": 2.97, "Lu–In": 3.18}, "neighbours": {"Lu": "12 In (8 at 3.18 and 4 at 3.26 Å)", "Rh": "8 In at 2.74 Å [cube]", "In1": "8 In at 3.18 Å and 4 Lu at 3.26 Å [cuboctahedron]", "In2": "2 Rh at 2.74 Å, 7 In (1 at 2.97, 2 at 3.18 and 4 at 3.26 Å) and 2 Lu at 3.18 Å"}, "shortest_distances_of_other_pairs_Å": {"Lu–Rh": 3.68}, "lowest_mixture_of_other_formulas": [{"formula": "Lu2RhIn8", "space_group": "P4/mmm", "share_of_atoms": 0.673, "formation_energy_eV_per_atom": -0.456, "structure_is_by_analogy": true}, {"formula": "RhIn3", "space_group": "P4_2/mnm", "share_of_atoms": 0.245, "formation_energy_eV_per_atom": -0.392, "structure_is_from": "the Materials Project"}, {"formula": "LuRhIn2", "space_group": "I4mm", "share_of_atoms": 0.082, "formation_energy_eV_per_atom": -0.679, "structure_is_by_analogy": true}], "energy_above_that_mixture_meV_per_atom": -15}, "notes_on_the_results": {"notes": ["The relaxed crystal is itself among the listed phases, one built by analogy with a form of TmRhIn₅.", "No lower state came from starting with parallel or opposed spins."]}, "run_times": {"relaxation_and_ground_state": ["The learned potential PET-MAD, first guess at the structure, which DFT may not use (7 atoms): 10 s on 4 vCPUs (AMD EPYC).", "r²SCAN single point, 10 runs: from 8 s (7 atoms, 192 k-points, light settings) to 38 s (14 atoms, 96 k-points, spin-polarised, light settings) on 4 vCPUs (Intel Xeon), summing to 3.5 min.", "r²SCAN relaxation (7 atoms, 256 k-points, 4 steps): 19 s on 4 vCPUs (Intel Xeon).", "r²SCAN single point with band energies (7 atoms, 294 k-points, bands at 157 k-points): 27 s on 4 vCPUs (Intel Xeon).", "Together these used 18 vCPU-minutes."]}}